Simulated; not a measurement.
{"formula": "Ca2LuWO6", "space_group": "C2/m", "property": "refractive index and optical absorption", "method": {"name": "r²SCAN+U by independent particles, moved to HSE06's gap, without excitons, local fields, phonons or spin–orbit coupling", "program": "dft", "known_error": "We have no test on magnets, and in our tests on 54 other crystals with direct gaps over 1.2 eV, it missed the refractive index measured below the gap by 3% on average."}, "notes": ["In a magnet one shift for all transitions is crude, and those within an ion's own shell, which colour many such crystals, are missing. If p, d or f levels of W form a band edge, spin–orbit coupling mixes them, which can brighten a weak or forbidden transition, though not one that parity forbids, and can shrink the spread between polarisations.", "Spin–orbit coupling, which is left out, may change the gap and this spectrum.", "r²SCAN puts lutetium's filled 4f level too high, so it may form the valence top here or mix into it, where a real crystal's doesn't.", "The onsets share the error of HSE06's gap. In our one test on a magnet of a 4d or 5d metal HSE06's gap was about 2 eV wider than the measured one, and in 44 magnetic insulators of 3d metals it missed by 0.7 eV on average.", "The remaining notes are on the crystal's structure and ground state.", "The gap in r²SCAN+U may be too narrow, but a U on Mo or W can also open a gap in a crystal that is really a metal.", "The magnetic orders were compared without spin–orbit coupling, which is strong on W, and can change which is lowest.", "r²SCAN+U can choose the wrong magnetic order, or give one to a crystal that really has none.", "A U can give moments to a compound with one d electron that really has none, as it does the metal SrVO₃, and VO₂, whose ions really pair."], "caution": "Some of these results are doubtful; see the notes after them.", "values": {"refractive_index_at_long_wavelengths": 2.14, "electronic_permittivity": 4.56, "refractive_index_at_589_nm": 2.22, "refractive_index_at_589_nm_by_polarisation": {"at 24° from a": 2.19, "at 14° from b": 2.22, "at 54° from c": 2.25}, "birefringence_at_long_wavelengths": 0.045, "birefringence_at_589_nm": 0.057, "abbe_number": null, "onset_of_direct_absorption_at_1_per_μm_eV": 2.87, "onset_above_band_gap_eV": 1.42, "onset_of_direct_absorption_at_10_per_μm_eV": 2.97, "direct_absorption_at_589_nm_per_μm": 0.55, "efficiency_of_an_ideal_solar_cell_0.5_μm_thick_by_direct_absorption_percent": 8.0}, "structure": {"cell": {"a": 9.683, "b": 5.751, "c": 5.672, "beta": 125.28}, "sites": [["Ca", "4i", 0.2484, 0, 0.718], ["Lu", "2a", 0, 0, 0], ["W", "2d", 0, 0.5, 0.5], ["O", "4i", 0.2712, 0, 0.1566], ["O", "8j", 0.0657, 0.2582, 0.3264]], "relaxed_in": "r²SCAN+U (U = 3 eV on W)", "starting_structure": "a calculated one from the Alexandria database"}, "ground_state": {"method": "r²SCAN+U", "program": "dft", "energy_above_hull_meV_per_atom": 61, "magnetic_order": "antiferromagnetic"}, "notes_on_the_results": {"notes": ["Every transition is moved down by 0.05 eV, which makes the least direct gap 1.55 eV, as in HSE06. The band gap in HSE06 is 1.45 eV, and without phonons nothing is absorbed between the two.", "The transition across r²SCAN+U's least direct gap is forbidden or nearly so: its Kane energy 2|p|²/m is under 0.01 eV. The first transition at that point whose mean Kane energy is 1 eV or more lies 2.26 eV higher.", "Direct absorption that is under 1 per μm, but can still matter in a thick piece, begins at the least direct gap of 1.55 eV.", "Some polarisation reaches 1 per μm at 2.00 eV, but from 3.14 to 3.75 eV none does, and only at 3.88 eV do they all. The first polarisation lies at 32° from a and the last at 45° from b, 79° apart. In between, the strongest absorption falls back to 0.00 per μm, at 3.29 eV.", "Up to 9 eV, the mean ε₂, smoothed by 0.1 eV, has peaks of 1.1 at 3.0 eV, 3.9 at 5.4 eV and 5.2 at 7.5 eV.", "Light of 589 nm lies above the direct gap, so the index there is the real part of a complex one, which we haven't tested and which can change fast with the wavelength. The mean index rises by 0.0655 from 656 to 486 nm, for an Abbe number of 18.6, which doesn't count, since the crystal absorbs at or near those wavelengths.", "Sunlight (AM1.5G) offers 31.0 mA/cm² above the band gap of 1.45 eV, of which a film 500 nm thick on a mirror, with no reflection at its front, absorbs 7.8 by direct transitions. With only the radiative loss of a perfect absorber with that gap, a film's efficiency would be 8.0%.", "A weaker band lies below the main absorption, and the onset at 1 per μm may be either's.", "HSE06 can hold up moments and open a false gap in a compound of a 4d or 5d metal that is really a metal, as many ruthenates and molybdates are.", "The remaining notes are on the crystal's structure and ground state.", "The lowest calculated mixture of competing phases rests on the fitted energy of W, with which that metal's compounds are usually off by 0.1 eV for each of its atoms, and seldom by over 0.3. Alloys and other metal-rich compounds of W are left out in r²SCAN+U, and one of them might lower the mixture."]}, "run_times": {"this_property": ["HSE06 single point with band energies, 2 runs (20 atoms, 36 k-points, bands at 9 k-points, spin-polarised): 39 to 56 s each on 16 vCPUs (AMD EPYC).", "PBEsol+U single point, 2 runs (20 atoms, 12 k-points, spin-polarised): 18 s each on 4 vCPUs (Intel Xeon).", "PBEsol+U search for the lowest filling of the orbitals (20 atoms, 12 k-points, spin-polarised, light settings): 92 s on 4 vCPUs (Intel Xeon).", "r²SCAN+U single point with independent-particle optics (20 atoms, 192 k-points, 193 bands, k·p interpolation between the k-points, spin-polarised): 2.1 min on 16 vCPUs (AMD EPYC).", "r²SCAN+U single point with independent-particle optics (20 atoms, 192 k-points, 1 k-point for the optics, 69 empty bands, spin-polarised): 93 s on 16 vCPUs (AMD EPYC).", "Together these used 92 vCPU-minutes."]}}